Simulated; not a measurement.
{"subject": "Segregation of N as an interstitial to the Σ3 (111)[1-10] symmetric tilt boundary of RuAl (CsCl type)", "series": ["Guests as interstitials at the Σ3 (111)[1-10] symmetric tilt boundary of RuAl (CsCl type), in which the guest changes", "N as an interstitial at the grain boundaries of RuAl (CsCl type), in which the boundary changes"], "method": "Plane-wave PAW r²SCAN, at a cutoff of 510 eV, with no spin–orbit coupling, zero-point energy or entropy. The periodic cell has 112 sites and one guest for every 0.62 nm² of the boundary, 8.4 Å from its images. Its size is fixed, and its second boundary, whose atoms are held, is 12.5 Å away. The learned potential PET-MAD proposed forms at the boundary from 49 starts. r²SCAN relaxed 4 of those forms, mostly the likeliest to be lowest. The perfect crystal, in a cell of 128 sites, was searched likewise. The potential also started the guest on the host's sites, with that atom pushed into a hole or onto the face, and in further holes. Forms that DFT found lower from those are included. Throughout, the perfect crystal included, the guest is an added atom. It may prefer another sort of site, which isn't compared here. A guest beside a vacancy wasn't tried, and a large one may lie lower there. Relaxations ran to 0.015 eV/Å, looser than the program's default, on 6 k-points with a Gaussian smearing of 0.25 eV. Each energy is a single point on 39 k-points, at a smearing of 0.15 eV, with a search for lower electronic states, extrapolated to no smearing. In those the program solves a few k-points and interpolates to the rest, which isn't its default, and the search's trials take a coarser mesh. The other cells' meshes are about as dense. The other methods are such single points on r²SCAN's lowest structures, scaled to their own volume of RuAl: PBEsol (480 eV, lengths × 0.9975) and RPBE (480 eV, lengths × 1.0131). Neighbours are an element's atoms up to 1.25 times as far as its nearest. A segregation energy is a form's energy less that of the guest's lowest form in the perfect crystal, so a negative one means that the boundary binds it. Whether the guest would dissolve or precipitate isn't tested.", "known_errors": "In our tests on 6 cases in conducting compounds, twice the area moved the lowest segregation energy by 0.03 eV on average (3% of the mean size, and at most 0.05 eV), and the change in the work of separation by 0.02 eV on average (2% of the mean size, and at most 0.03 eV). Harder searches on other potentials found a form over 0.05 eV lower, in the bulk or at the boundary, in 1 of 20 random cases, and on the faces in 1 of 20. The wider cells were of NiAl, RuAl and TiN, the searches were in those, ZrN and TaN, and neither had a silicide or an antisite. An added guest in a conducting compound has many forms. ", "lab_check": "Too few measurements could be compared to pass or fail our segregation energies in conducting compounds. Against the only one, a loosely measured free energy in NiAl, r²SCAN bound the guest too strongly, by 438% of the measured size.", "clean_boundary": {"method": "r²SCAN", "crystal": "CsCl type", "sigma": 3, "disorientation_deg": 60.0, "energy_J_m2": 1.557, "excess_volume_A": 0.43, "work_of_separation_J_m2": 4.41, "roomiest_hole_radius_A": 2.08, "roomiest_hole_radius_in_the_bulk_A": 1.67, "repeat_in_coincidence_cells": 1, "found_by": "A search of 1,140 trials on interatomic potentials, ranked by the learned PET-MAD, varied the grains' slide, the boundary's number of atoms and its repeat, at the crystal's composition. r²SCAN relaxed the lowest candidates, and this is the lowest of those that ended soundly, or the simplest that ties with it."}, "in_the_perfect_crystal": [{"form": "interstitial", "r²SCAN": {"nearest_site_of_the_clean_cell_A": 1.49, "guest_to_neighbours_A": {"Al": [1.83, 1.83], "Ru": [2.1, 2.1, 2.1, 2.1]}, "guest_Voronoi_volume_A3": 8.0, "largest_move_of_the_host_A": 0.33, "guest_Bader_charge_e": -1.75}}], "at_the_boundary": [{"form": "interstitial, 1.1 Å from the plane", "such_places_per_nm2": 38.93, "r²SCAN": {"nearest_site_of_the_clean_cell_A": 1.57, "guest_to_neighbours_A": {"Al": [1.84, 1.85], "Ru": [2.02, 2.05, 2.05]}, "guest_Voronoi_volume_A3": 9.7, "largest_move_of_the_host_A": 0.28, "guest_Bader_charge_e": -1.75, "segregation_energy_eV": 0.24}}, {"form": "interstitial, 2.8 Å from the plane", "such_places_per_nm2": 38.93, "r²SCAN": {"nearest_site_of_the_clean_cell_A": 1.44, "guest_to_neighbours_A": {"Al": [1.83, 1.84], "Ru": [2.04, 2.11, 2.13, 2.13]}, "guest_Voronoi_volume_A3": 8.1, "largest_move_of_the_host_A": 0.43, "guest_Bader_charge_e": -1.76, "segregation_energy_eV": 0.43}}, {"form": "interstitial, on the plane", "such_places_per_nm2": 19.46, "r²SCAN": {"nearest_site_of_the_clean_cell_A": 2.05, "guest_to_neighbours_A": {"Al": [2.03, 2.03, 2.1, 2.1], "Ru": [2.11, 2.11]}, "guest_Voronoi_volume_A3": 9.5, "largest_move_of_the_host_A": 0.15, "guest_Bader_charge_e": -1.97, "segregation_energy_eV": 0.52}}, {"form": "interstitial, 3.6 Å from the plane", "such_places_per_nm2": 38.93, "r²SCAN": {"nearest_site_of_the_clean_cell_A": 1.44, "guest_to_neighbours_A": {"Ru": [1.82, 1.83], "Al": [2.14, 2.21, 2.21, 2.22]}, "guest_Voronoi_volume_A3": 8.8, "largest_move_of_the_host_A": 0.39, "guest_Bader_charge_e": -1.63, "segregation_energy_eV": 1.68}}], "lowest_form": {"segregation_energy_eV": {"r²SCAN": 0.24, "PBEsol": 0.2, "RPBE": 0.16}, "agreement": "The methods agree on the sign. In r²SCAN, PBEsol and RPBE the guest prefers the bulk. They span 0.08 eV, or 33% of the largest."}, "cohesion": {"method": "The cell is parted at a weak cut, though not the weakest, by 13 Å of vacuum, with a dipole correction, and relaxed. The change in the work of separation is the guest's energy on the faces less that in its lowest form at the boundary (Rice and Wang's measure), so a positive one strengthens it and a negative one embrittles it. This is ideal brittle parting, with no plasticity, and it matters only as far as the guest gathers there. r²SCAN relaxed 3 of the potential's forms on the faces.", "lab_check": "Too few measurements could be compared to pass or fail our changes to cohesion in conducting compounds. r²SCAN had the right sign for 0 of 2 guests that mechanical tests find to strengthen NiAl's boundaries, or for 2 of 2 with the guest left where the cut finds it. No other compound was checked.", "doubts": ["Some of these results are doubtful; see the notes after them."], "with_the_guest_in_its_lowest_form_on_or_just_under_either_face": {"form": "added, 0.6 Å beneath the outermost plane of a face, though open to the vacuum", "r²SCAN": {"guest_to_neighbours_A": {"Al": [1.95], "Ru": [1.97, 2.0, 2.0]}, "largest_move_of_the_host_A": 0.28, "guest_Bader_charge_e": -1.31, "change_in_work_function_eV": -0.04, "segregation_energy_eV": -1.63}, "change_in_work_of_separation_eV_per_guest": {"r²SCAN": -1.87, "PBEsol": -2.09, "RPBE": -2.04}, "at_this_coverage": {"r²SCAN": {"J_m2": -0.49, "percent_of_the_clean_work": -11.0}}, "agreement": "The methods agree on the sign. In r²SCAN, PBEsol and RPBE it lowers the work of this parting, which may not be the easiest. They span 0.22 eV, or 11% of the largest."}, "with_the_guest_left_where_that_cut_finds_it": {"form": "added, 0.2 Å beyond the outermost plane of a face that ends in Ru", "r²SCAN": {"guest_to_neighbours_A": {"Ru": [1.89, 1.89, 2.04], "Al": [2.0]}, "largest_move_of_the_host_A": 0.27, "guest_Bader_charge_e": -1.19, "change_in_work_function_eV": 0.06, "segregation_energy_eV": -1.27}, "change_in_work_of_separation_eV_per_guest": {"r²SCAN": -1.51, "PBEsol": -2.13, "RPBE": -1.92}, "at_this_coverage": {"r²SCAN": {"J_m2": -0.39, "percent_of_the_clean_work": -8.9}}, "agreement": "The methods agree on the sign. In r²SCAN, PBEsol and RPBE it lowers the work of this parting, which isn't the easiest. They span 0.62 eV, or 29% of the largest."}, "notes_on_the_results": {"doubts": ["Relaxed again without the guest, the host of the lowest form on the faces ends in another form, 0.62 eV below the clean parted cell in r²SCAN. The guest's energies there count from that host. If it takes that form only once the guest has gone, they're too high by as much.", "In r²SCAN, PBEsol and RPBE, on the faces, the cell without the guest is magnetic, and the guest can change its moments.", "So its faces are metastable, and the value of a guest that disturbs them is unsure by up to about 0.8 eV."]}}, "structure": {"about": "The lowest form at the boundary, relaxed in r²SCAN, in Å, from the guest outwards. The boundary is normal to z.", "cell": [[8.437, 0.0, 0.0], [4.219, 7.307, 0.0], [0.0, 0.0, 24.968]], "atoms": "N 0.00 0.00 0.00; Al 0.00 1.54 -1.01; Al 0.00 -1.30 1.32; Ru 0.00 -1.13 -1.67; Ru 2.05 0.08 -0.03; Ru -2.05 0.08 -0.03; Ru 2.17 0.09 2.32; Ru -2.17 0.09 2.32; Al -2.12 -2.34 -0.86; Al 2.12 -2.34 -0.86; Al 0.00 1.26 3.11; Al 2.13 0.14 -2.64; Al -2.13 0.14 -2.65; Al 2.12 2.54 1.07; Al -2.12 2.54 1.07; Ru 0.00 -3.55 -0.05; Ru -2.14 2.56 -1.59; Ru 2.14 2.57 -1.59; Ru 0.00 1.34 -3.45; Ru 0.00 -1.13 3.83; Ru 0.00 -3.62 2.30; Al 2.08 -2.35 3.10; Al -2.08 -2.35 3.10; Al 0.00 -3.55 -2.65; Al 0.00 -1.09 -4.32; Al -4.22 -1.12 1.06; Al 4.22 1.32 -0.84; Ru -2.10 -2.30 -3.40; Ru 2.10 -2.30 -3.40; Ru -4.22 -1.07 -1.53; Ru -2.09 2.52 3.74; Ru 2.09 2.52 3.75; Al 2.11 0.09 4.89; Al -2.11 0.09 4.89; Al 4.22 1.31 3.13; Al 2.11 2.57 -4.28; Al -2.11 2.57 -4.28; Ru -4.22 -3.51 0.00; Ru 2.11 0.12 -5.15; Ru -2.11 0.12 -5.15; Ru 4.22 1.34 -3.42; Ru -4.22 -1.15 3.73; Ru 0.00 1.31 5.64; Ru -4.22 -3.58 2.33; Al 0.00 -3.57 4.88; Al -4.22 -3.51 -2.63; Al -4.22 -1.10 -4.27; Al 0.00 1.33 -6.05; Ru 0.00 -3.54 -5.16; Ru 2.11 -2.35 5.63; Ru -2.11 -2.35 5.63; Al 0.00 -1.13 6.51; Al -2.11 -2.32 -6.02; Al 2.11 -2.32 -6.03; Ru 0.00 -1.11 -6.90; Ru 4.22 1.30 5.63; Al 2.11 2.53 6.49; Al -2.11 2.53 6.49; Al -4.22 -3.56 4.90; Al 4.22 1.34 -6.04; Ru -4.22 -3.53 -5.14; Ru -2.11 2.55 -6.90; Ru 2.11 2.55 -6.90; Ru 2.11 0.09 7.37; Ru -2.11 0.09 7.37; Al -4.22 -1.13 6.49; Al 2.11 0.11 -7.63; Al -2.11 0.11 -7.63; Ru -4.22 -1.10 -6.89; Ru 0.00 -3.56 7.37; Al 0.00 1.31 8.26; Al 0.00 -3.54 -7.64; Al 2.11 -2.34 8.25; Al -2.11 -2.34 8.25; Ru 0.00 1.33 -8.77; Ru 0.00 -1.12 9.12; Ru -4.22 -3.56 7.38; Ru -2.11 -2.33 -8.76; Ru 2.11 -2.33 -8.76; Al 4.22 1.31 8.25; Al -4.22 -3.54 -7.63; Al 0.00 -1.11 -9.42; Ru -2.11 2.53 9.11; Ru 2.11 2.53 9.11; Ru 4.22 1.33 -8.76; Al 2.11 2.54 -9.42; Al -2.11 2.54 -9.42; Al 2.11 0.10 9.85; Al -2.11 0.10 9.85; Ru -4.22 -1.12 9.11; Al -4.22 -1.11 -9.42; Ru 2.11 0.11 -10.21; Ru -2.11 0.11 -10.21; Al 0.00 -3.56 9.85; Ru 0.00 -3.55 -10.21; Ru 0.00 1.32 10.99; Al -4.22 -3.56 9.86; Ru -2.11 -2.33 10.98; Ru 2.11 -2.33 10.98; Al 0.00 1.32 -11.37; Ru -4.22 -3.55 -10.21; Al 0.00 -1.11 11.64; Al 2.11 -2.33 -11.37; Al -2.11 -2.33 -11.37; Ru 4.22 1.32 10.98; Al 2.11 2.54 11.64; Al -2.11 2.54 11.64; Al 4.22 1.32 -11.37; Al -4.22 -1.11 11.64; Ru 2.11 0.11 12.43; Ru -2.11 0.11 12.43; Ru 0.00 -3.55 12.43; Ru -4.22 -3.55 12.43"}, "run_times": ["relaxations with the learned potential PET-MAD, which propose the guest's sites, 4 runs (112 to 128 atoms): 78 to 101 s each on 16 vCPUs (AMD EPYC, Intel Xeon).", "r²SCAN relaxation, 8 runs (112 to 129 atoms): 128 to 275 s each on 8 vCPUs (AMD EPYC, Intel Xeon).", "r²SCAN single point, with a search for lower electronic states, in the DFT code, 9 runs (112 to 129 atoms): 30 to 115 s each on one H200.", "PBEsol stresses of the perfect crystal, for its lattice, in the DFT code (2 atoms): 5 s on 16 vCPUs (AMD EPYC).", "PBEsol single point, with a search for lower electronic states, in the DFT code, 3 runs (112 to 129 atoms): 23 to 38 s each on one H100.", "PBEsol single point, with a search for lower electronic states, in the DFT code, 4 runs (112 to 128 atoms): 22 to 49 s each on one H200.", "RPBE stresses of the perfect crystal, for its lattice, in the DFT code (2 atoms): 5 s on 16 vCPUs (AMD EPYC).", "RPBE single point, with a search for lower electronic states, in the DFT code, 4 runs (112 to 129 atoms): 22 to 76 s each on one H200.", "RPBE single point, with a search for lower electronic states, in the DFT code, 3 runs (112 to 128 atoms): 24 to 41 s each on one H100.", "PBEsol single point, with a search for lower electronic states, in the DFT code (112 atoms): 525 s on 8 vCPUs (AMD EPYC).", "RPBE single point, with a search for lower electronic states, in the DFT code (112 atoms): 515 s on 8 vCPUs (Intel Xeon).", "r²SCAN relaxation, in which at least one calculation stopped for want of memory, 7 runs: 238 to 844 s each on 8 vCPUs (AMD EPYC, Intel Xeon).", "r²SCAN relaxation (112 atoms): 698 s on 16 vCPUs (AMD EPYC).", "r²SCAN relaxation, 3 runs (112 to 113 atoms): 30 to 32 s each on one H200.", "r²SCAN relaxation, 3 runs (112 to 113 atoms): 25 to 38 s each on one H100.", "r²SCAN single point, with a search for lower electronic states, in the DFT code, 2 runs (112 to 113 atoms): 89 to 91 s each on one H100."]}